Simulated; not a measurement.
{"formula": "CeCoO3", "space_group": "Cmcm", "property": "magnetic ground state among collinear orders", "method": {"name": "r²SCAN+U (U = 1 eV on Ce and 2.3 eV on Co)", "program": "dft", "known_error": "On oxides and halides with a U in our tests, it told rightly whether a magnet has a net moment or is an antiferromagnet in 158 of 184, missed measured ordered moments by 0.3 μB on average, and gave an order to 10 of 11 that really have none."}, "notes": ["The moments are spins alone, and a site's is that within a sphere whose radius is about 0.4 of its atom's shortest bond.", "A label such as O2 counts that element's sites, in the structure's order.", "In our tests on oxides, the gap in r²SCAN with a U missed measured ones by 0.5 eV on average, and was about as often too wide as too narrow."], "caution": "Some of these results are doubtful; see the notes after them.", "values": {"magnetic_order": "antiferromagnetic", "kind_of_order_is_decided_in_this_method": true, "net_moment_μB_per_formula_unit": 0.0, "site_moments_μB": {"Co": [2.55, -2.55], "O2": [0.08, -0.08]}, "list_of_orders": [{"order": "the ground state's order (spins opposed in none of the Co–Co pairs at 3.27 Å, all at 3.62 Å and all at 5.18 Å)", "energy_meV_per_magnetic_atom": -1.8}, {"order": "spins opposed in none of the Co–Co pairs at 3.27 Å, half at 3.62 Å and all at 5.18 Å", "energy_meV_per_magnetic_atom": -1.0}, {"order": "spins opposed in none of the Co–Co pairs at 3.27 Å, all at 3.62 Å and none at 5.18 Å", "energy_meV_per_magnetic_atom": -0.8}, {"order": "spins opposed in none of the Co–Co pairs at 3.27 Å, half at 3.62 Å and none at 5.18 Å", "energy_meV_per_magnetic_atom": -0.3}, {"order": "parallel spins", "energy_meV_per_magnetic_atom": 0}, {"order": "spins opposed in all of the Co–Co pairs at 3.27 Å, all at 3.62 Å and half at 5.18 Å", "energy_meV_per_magnetic_atom": 0.6}]}, "structure": {"cell": {"a": 3.265, "b": 9.826, "c": 7.246}, "sites": [["Ce", "4c", 0, 0.2516, 0.25], ["Co", "4a", 0, 0, 0], ["O", "4c", 0, 0.9137, 0.25], ["O", "8f", 0, 0.3576, 0.5617]], "relaxed_in": "r²SCAN+U (U = 1 eV on Ce and 2.3 eV on Co)", "starting_structure": "a calculated one from the Alexandria database"}, "ground_state": {"method": "r²SCAN+U", "program": "dft", "energy_above_hull_meV_per_atom": 145}, "notes_on_the_results": {"notes": ["By their coarse meshes of k-points, the list's energies can be several meV off.", "Another structure of this formula, one built by analogy with a form of NdCoO₃, in space group Pnma, lies 75 meV per atom below the crystal.", "Spins are parallel out to 3.27 Å, and opposed in all of the Co–Co pairs at 3.62 Å and in all at 4.88 Å. The spins form alternating (011) layers, 2.9 Å apart.", "This is the lowest state found from ten collinear starts. The list's distances and energies, per Co, are from rougher runs with fewer k-points, on the structure relaxed from parallel spins. With the full k-points, and relaxed only where that promised a gain, this state lies 1.8 meV per Co below parallel spins. Relaxing this order promised next to no gain, so its structure is the one to which the parallel start relaxed. The list leaves out further states, from −0.2 up.", "The electrons with a U may settle in several states, and this is the lowest that a search found in this cell."]}}